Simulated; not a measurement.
{"formula": "AgHg2AlS4", "space_group": "I-42m", "property": "piezoelectric response", "method": {"name": "r²SCAN, from the Berry phases and stresses of strained cells, the Born charges and the vibrations at Γ, at 0 K", "program": "dft", "known_error": "In our tests of r²SCAN on three crystals like wurtzite, d₃₃ was 2 to 20% from the measured one, and a soft crystal's coefficients, or those whose electrons' and atoms' parts largely cancel, can be much further off."}, "notes": ["The coefficients are the independent ones of one domain, in Voigt's notation, with x along a and y in the plane of a and b. e is for a held strain, and d for a free crystal.", "The values leave out spin–orbit coupling.", "The remaining notes are on the crystal's structure and ground state.", "r²SCAN puts Cu's and Ag's filled d levels too high, so such a compound's gap is typically 0.6 to 1.1 eV too narrow, and can close."], "structure": {"cell": {"a": 5.837, "c": 11.056}, "sites": [["Ag", "2a", 0, 0, 0], ["Hg", "4d", 0, 0.5, 0.25], ["Al", "2b", 0, 0, 0.5], ["S", "8i", 0.2283, 0.2283, 0.3865]], "relaxed_in": "r²SCAN", "starting_structure": "a calculated one, made by putting other elements into a structure from the Materials Project or the Crystallography Open Database and relaxing it with the learned potential PET-OMat"}, "values": {"largest_longitudinal_e_C_per_m2": 0.73, "largest_longitudinal_d_pC_per_N": 15.7, "largest_shear_d_pC_per_N": 34.0, "size_of_hydrostatic_d_pC_per_N": 0.0, "largest_longitudinal_g_mV_m_per_N": 99.7, "largest_thickness_coupling_k2_percent": 3.8, "largest_shear_thickness_coupling_k2_percent": 14.2, "largest_clamped_film_e31f_C_per_m2": 0.84, "largest_harvesting_figure_GPa": 4.9, "e_C_per_m2": {"e14": -0.77, "e36": -0.36}, "d_pC_per_N": {"d14": -34.0, "d36": -13.9}, "elastic_constants_GPa": {"C11": 79.7, "C12": 57.6, "C13": 56.8, "C33": 72.7, "C44": 22.6, "C66": 25.9}}, "ground_state": {"method": "r²SCAN", "program": "dft", "energy_above_hull_meV_per_atom": 22, "magnetic_order": "none"}, "notes_on_the_results": {"notes": ["The longitudinal e is largest in size along (x, y, z) = (0.58, 0.58, 0.58), at −0.73 C/m². Of that, +0.84 comes from the electrons with the atoms held, and −1.57 from the atoms' shifts.", "A plate's most nearly longitudinal thickness vibration has a coupling k² of up to 3.8%, with the plate's normal along (x, y, z) = (0.56, 0.56, 0.61). Along it, the static permittivity with the cell held is 15.7, and the stiffness against stretching is 95 GPa. A shear thickness vibration's k² is up to 14.2%, with the normal along the lattice's [110]. Its motion is along (x, y, z) = (0.00, 0.00, 1.00), with an e of 0.77 C/m² in size and a stiffness at zero field of 22.6 GPa. The static permittivity along that normal is 17.8.", "In a film that its substrate holds in the plane, the transverse coefficient e₃₁,f, which is the charge on its faces for a stretch in the plane, is up to 0.84 C/m² in size, with the film's normal along (x, y, z) = (0.56, 0.56, 0.62). With that normal, e₃₁,f is +0.84 C/m² for a stretch along (x, y, z) = (−0.44, −0.44, 0.79), against +0.62 for one across that. Of the +0.84, −0.82 comes from the electrons with the atoms held, and +1.66 from the atoms' shifts. The harvesting figure e₃₁,f²/ε is up to 4.9 GPa, with the normal along (x, y, z) = (0.55, 0.55, 0.63), where the film's relative permittivity is 16.2.", "In size, the largest longitudinal d is 15.7 pC/N, along (x, y, z) = (0.58, 0.58, 0.58). The largest voltage coefficient g of a plate with electrodes on its faces, which is d over the free crystal's permittivity, both along its normal, is 99.7 mV m/N, along (x, y, z) = (0.55, 0.55, 0.64). The largest shear coefficient of any cut is 34.0 pC/N in size, with the field along a, and the shear in the plane normal to the field. The crystal isn't polar, so an equal pressure on all sides gives no polarisation."]}, "run_times": {"this_property": ["r²SCAN DFPT Γ-point phonons, permittivity and Born charges with their ground state (8 atoms, 147 k-points, 8×8×8 k-mesh for the density and further k-points of its own for the field's response): 38 s on 16 vCPUs (AMD EPYC).", "r²SCAN DFPT Γ-point phonons with their ground state (8 atoms, 432 k-points): 45 s on 16 vCPUs (AMD EPYC).", "r²SCAN single point with Berry-phase polarisation, 3 runs (8 atoms, 8×8×8 k-mesh): 46 to 60 s each on 4 vCPUs (AMD EPYC), summing to 2.7 min.", "r²SCAN single point with Berry-phase polarisation, 2 runs (8 atoms, 8×8×8 k-mesh): 30 to 33 s each on 16 vCPUs (AMD EPYC).", "Together these used 50 vCPU-minutes."]}}